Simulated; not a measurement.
{"property": "adsorption energy", "adsorbate": "Zr(NMe2)4", "adsorbate_name": "tetrakis(dimethylamido)zirconium", "adsorbate_formula": "C8H24N4Zr", "surface": "bare Pt(111)", "series": ["Adsorption of compounds of Zr on bare Pt(111), changing the ligands", "Adsorption of the compounds M(NMe2)4 on bare Pt(111), changing the central atom M", "Adsorption of Zr(NMe2)4 on the close-packed faces of bare metals, changing the metal"], "definition": "The energy of the slab with one adsorbate, less those of the relaxed clean slab and the free adsorbate, so that a negative one means binding. It has no zero-point, thermal or spin–orbit term.", "method": "Plane-wave PAW DFT, with a dipole correction and Gaussian smearing of 0.2 eV, extrapolated to none. r²SCAN+rVV10 relaxed the slabs at a cutoff of 570 eV with a Γ-centred 3×3 mesh. rev-vdW-DF2 and vdW-DF2 each relaxed the lowest structure and its references again, with no search of its own (so a looser form may be lower in it) and with the slab scaled to its own lattice, at 510 eV (570 for vdW-DF2). The free adsorbate is in a box, at Γ with 0.01 eV of smearing, relaxed from a conformer that the learned potential OrbMol chose. The DFT code's cutoffs are the middle of a smooth edge, and its single points have its search for lower electronic states. The slab's runs have no spin.", "slab": "The slab was cut from the bulk crystal, with 4 atomic layers. The lowest 2 are held at the bulk's places. Its cell has 64 Pt, and one adsorbate on one side, which is 0.94 per nm².", "search": "The learned potential PET-MAD with D3 and another learned potential proposed poses from 240 starts and 48 further moves. DFT took a few steps in 10 trials, and went on to relax 1. The search was for the whole molecule, and didn't look for its reactions, whose products may lie much lower. Starts were put in contact, so a barrier may lie between the gas and a structure here.", "known_errors": "Against 16 measured energies of NH₃ and small organic molecules on Cu, Ag, Au and Pt, r²SCAN+rVV10 failed our check. It missed them by 0.22 eV on average (31% of their mean), always binding too strongly, and changes between like cases by 0.22 eV (42%). The other methods' errors in the energies were 11% in rev-vdW-DF2, 34% in vdW-DF2 and 55% in RPBE (4 cases). None of those adsorbates had Zr. Against the RPA on its own structures, on Cu, Ru, Mo and TiN, r²SCAN+rVV10 bound molecules more strongly by 0.42 eV on average (44%, in 38 cases), and atoms and radicals by 0.45 eV (12%, in 17). rev-vdW-DF2 did so by 21% and 13%. In 70 random cases, two searches that were at least as thorough as this one differed by over 0.05 eV in five (by up to 1.2 eV, or about 50%), and in a sixth only one of them found a minimum with the molecule whole. So a lower structure is missed in a few per cent or more. In 25 cases, 1.3 to 2 times the area moved the energy by 0.02 eV on average (1%), and 0.19 at most. On ten metallic faces two more held layers moved CO's and O's energies by 0.06 eV on average (2%), and by 0.13 at most.", "notes": ["The energies here count from the unsheared slab, with the crystal's own stacking."], "adsorption_energy_eV": {"r²SCAN+rVV10": -4.35, "rev-vdW-DF2": -3.6, "vdW-DF2": -2.55}, "agreement": "The 3 functionals agree on the sign. They span 1.80 eV, or 41% of r²SCAN+rVV10's value.", "log10_of_the_desorption_rate_per_s": {"about": "Only an estimate, which takes the binding energy for the barrier. Its prefactor of 1e16 per second is assumed, and could be off by two or three powers of ten. Each 0.1 eV of error in the energy is about another, and r²SCAN+rVV10 mostly binds too strongly, so the true rate is probably higher, and may lie outside the range. A reaction may come first.", "150 °C": {"r²SCAN+rVV10": -36, "range_over_the_functionals": [-36, -14]}, "300 °C": {"r²SCAN+rVV10": -22, "range_over_the_functionals": [-22, -6]}}, "in_r²SCAN+rVV10": {"geometry": {"about": "A bond here is a distance within 0.4 Å of the sum of two covalent radii, or 0.3 Å with H.", "binding": "Its Zr is bonded to 2 Pt of the surface; 2 of its N are each bonded to 1 Pt of the surface.", "bonds_to_the_surface": {"adsorbate Zr (which had bonds to 4 N) to surface Pt": {"ang": [2.82, 2.82], "bond_index_ICOBI": [0.38, 0.38]}, "adsorbate N (which had bonds to 2 C and 1 Zr) to surface Pt": {"ang": [2.09, 2.09], "bond_index_ICOBI": [0.51, 0.51]}}, "height_of_its_lowest_N_over_the_outermost_Pt_ang": 2.27, "its_most_changed_bonds_free_and_adsorbed_ang": {"Zr–N": [[2.058, 2.38], [2.058, 2.377], [2.058, 2.061], [2.059, 2.061]], "C–N": [[1.443, 1.468], [1.443, 1.468], [1.448, 1.468], [1.448, 1.468]]}, "largest_move_in_the_slab_but_for_H_ang": {"Pt": 0.22}, "shortest_distance_to_its_periodic_images_ang": 3.4}, "parts_of_the_energy_eV": {"straining_the_slab": 0.27, "straining_the_adsorbate": 2.83, "between_its_periodic_images_without_the_slab": -0.05, "joining_the_two_in_those_shapes": -7.4}, "rVV10's_term_within_the_whole_eV": -1.45, "bader_charges_e": {"net_on_the_adsorbate's_atoms": 0.64, "at_its_closest_bonds_before_and_after": {"adsorbate Zr (which had bonds to 4 N)": [2.36, 2.33], "adsorbate N (which had bonds to 2 C and 1 Zr)": [-1.26, -1.05], "surface Pt": [-0.05, -0.29]}}, "dipole_of_the_free_adsorbate_debye": 0.03, "work_function_clean_and_covered_eV": [5.82, 3.95], "d_band_centre_of_the_clean_site_from_the_fermi_level_eV": {"Pt": -2.36}, "structure": {"about": "In Å, from the slab's nearest atom, with z along the outward normal.", "cell_ang": [[11.102, 0.0, 0.0], [-5.551, 9.615, 0.0], [0.0, 0.0, 31.0]], "adsorbate": ["Zr -2.10 -1.21 2.27", "C 1.13 -0.72 2.62", "N -0.04 -0.03 2.09", "C -0.03 1.33 2.65", "H 2.07 -0.23 2.30", "H 1.09 -0.69 3.72", "H 1.16 -1.76 2.29", "H -0.13 1.26 3.74", "H -0.87 1.92 2.26", "H 0.90 1.86 2.40", "C -0.81 -2.25 4.82", "N -1.23 -2.64 3.48", "C -0.81 -4.00 3.21", "H 0.26 -2.46 4.97", "H -0.96 -1.18 5.00", "H -1.36 -2.81 5.60", "H -1.10 -4.30 2.19", "H -1.27 -4.70 3.92", "H 0.28 -4.10 3.28", "C -3.37 1.57 3.21", "N -2.96 0.21 3.49", "C -3.39 -0.18 4.82", "H -3.08 1.88 2.20", "H -2.92 2.28 3.93", "H -4.46 1.68 3.28", "H -3.24 -1.25 4.99", "H -2.84 0.37 5.60", "H -4.46 0.03 4.96", "C -5.33 -1.70 2.62", "N -4.15 -2.40 2.09", "C -4.16 -3.76 2.64", "H -5.35 -0.66 2.29", "H -6.26 -2.19 2.29", "H -5.29 -1.74 3.72", "H -3.32 -4.34 2.26", "H -4.07 -3.69 3.74", "H -5.09 -4.28 2.39"], "nearest_atoms_of_the_slab": ["Pt 0.00 0.00 0.00", "Pt -4.18 -2.42 0.00", "Pt -1.41 2.42 -0.24", "Pt -2.76 -4.84 -0.23", "Pt -5.57 0.02 -0.23", "Pt 1.38 -2.44 -0.23", "Pt -6.96 -2.42 -0.23", "Pt 2.79 0.00 -0.22", "Pt -0.01 -4.82 -0.22", "Pt -4.18 2.40 -0.22", "Pt -5.57 -4.83 -0.23", "Pt 1.39 2.41 -0.22", "Pt -2.80 0.02 -0.16", "Pt -1.38 -2.44 -0.16", "Pt -1.40 -7.22 -0.21", "Pt -2.79 4.79 -0.21"]}}, "as_the_other_functionals_relaxed_it": {"rev-vdW-DF2": {"lattice_longer_by_percent": 0.7, "bond_from_its_Zr_to_Pt_ang": 2.84}, "vdW-DF2": {"lattice_longer_by_percent": 4.9, "bond_from_its_Zr_to_Pt_ang": 2.93}}, "orbital_levels_from_the_vacuum_eV": {"about": "An empty level within 1.2 eV of the vacuum is left out.", "r²SCAN+rVV10": {"free_adsorbate": {"highest_filled": -4.71}}}, "runs_below": "They are those on the slab with its adsorbate, and any that ran out of memory. The references' had like inputs, and are left out with their warnings. The first steps were stopped after six on purpose, which the DFT code can call a failure.", "run_times": ["run in the DFT code that needed more memory, 2 runs: 66 to 213 s each on 8 vCPUs (AMD EPYC, Intel Xeon).", "relaxations with a learned potential, and not DFT (101 atoms): 62 s on one shared H100.", "search for poses with the learned potential PET-MAD-S 1.6.0 and D3 (101 atoms): 1,225 s on 16 vCPUs (Intel Xeon).", "r²SCAN+rVV10 first steps from several poses in the DFT code, 3 runs (101 atoms): 1,570 to 4,841 s each on 8 vCPUs (AMD EPYC, Intel Xeon).", "r²SCAN+rVV10 relaxation (101 atoms): 427 s on 8 vCPUs (Intel Xeon).", "r²SCAN+rVV10 single point (101 atoms): 705 s on 16 vCPUs (AMD EPYC).", "rev-vdW-DF2 relaxation (101 atoms): 593 s on 8 vCPUs (Intel Xeon).", "rev-vdW-DF2 single point (101 atoms): 111 s on 16 vCPUs (AMD EPYC).", "vdW-DF2 relaxation (101 atoms): 352 s on 16 vCPUs (AMD EPYC).", "vdW-DF2 single point (101 atoms): 182 s on 16 vCPUs (Intel Xeon)."]}